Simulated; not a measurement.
{"formula": "WMoC", "space_group": "P2_1/c", "property": "plasma frequency and Fermi velocity", "method": {"name": "r²SCAN", "program": "The DFT code and BoltzTraP2 26.3.1", "known_error": "In our tests on 28 metals, its plasma frequencies missed the measured ones by 13% in the median and were mostly too high, most of all in the magnets Fe and FeSn, at 1.7 and 2.6 times the measured."}, "notes": ["BoltzTraP2 interpolated the bands from 7657 irreducible k-points. The sums over the Fermi surface are at 300 K, without spin–orbit coupling. The plasma frequency is Drude's, unscreened. All electrons are taken to have one mean free path λ, which isn't calculated. Correlations that make electrons heavier are left out."], "values": {"plasma_frequency_eV": 4.63, "rms_fermi_velocity_1e5_m_per_s": 4.52, "resistivity_times_mean_free_path_1e-16_ohm_m2": 11.1, "lowest_plasma_frequency_eV": 4.06, "highest_plasma_frequency_eV": 4.9, "resistivity_times_mean_free_path_along_best_axis_1e-16_ohm_m2": 9.94, "resistivity_times_mean_free_path_along_worst_axis_1e-16_ohm_m2": 14.5}, "structure": {"cell": {"a": 4.722, "b": 5.206, "c": 7.675, "beta": 127.76}, "sites": [["W", "4e", 0.1386, 0.0811, 0.3794], ["Mo", "4e", 0.3764, 0.58, 0.6252], ["C", "4e", 0.1193, 0.2465, 0.6218]], "relaxed_in": "r²SCAN", "starting_structure": "a calculated one from the Alexandria database"}, "ground_state": {"method": "r²SCAN", "program": "dft", "energy_above_hull_meV_per_atom": 44, "magnetic_order": "none"}, "notes_on_the_results": {"notes": ["The plasma frequency is 4.06 eV at 5° from the normal to the ab plane and 4.90 across that direction, with a root mean square of 4.63. On their own k-mesh, these sums have 0.50 states per eV and atom at the Fermi level.", "The resistivity times λ is 9.94 × 10⁻¹⁶ Ω m² at 4° from a, 10.0 along b and 14.5 at 4° from the normal to the ab plane, with a harmonic mean of 11.1."]}, "run_times": {"this_property": ["r²SCAN single point with band energies, 14 runs (12 atoms, 300 k-points): from 11 s (bands at 147 k-points) to 32 s (bands at 1,531 k-points) on 16 vCPUs (AMD EPYC), summing to 5.0 min.", "BoltzTraP2, band interpolation and Boltzmann transport, 4 runs (12 atoms, 8 bands): from 4 s (147 irreducible k-points) to 34 s (2,790 irreducible k-points) on 4 vCPUs (Intel Xeon), summing to 49 s.", "BoltzTraP2, band interpolation and Boltzmann transport (12 atoms, 8 bands, 7,657 irreducible k-points): 2.7 min on 32 vCPUs (AMD EPYC).", "Together these used 2.8 vCPU-hours."]}}